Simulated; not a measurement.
{"step": "Ti(N(CH3)2)3(Cp)* + H* → Ti(N(CH3)2)3* + CpH*", "abbreviations": {"CpH": "cyclopentadiene, C5H6", "Cp": "cyclopentadienyl, C5H5"}, "face": "C49-TiSi₂(021)", "about": "Part of a network of reactions for the thermal atomic layer deposition of TiSi2 on itself. The slab was cut from the crystal at rev-vdW-DF2's lattice (a = 3.537, b = 13.585, c = 3.572 Å), and is 8.6 Å thick, with its lowest 56% of atoms held and Si outermost. In rev-vdW-DF2 it had the lowest surface energy, by only 0.1%, of 34 endings of 9 low-index faces that aren't polar, each in its smallest cell, at chemical potentials midway between those of the film's equilibria with its two neighbouring solids. In rev-vdW-DF2's tests of this slab with Cl, CO and an adatom, a finer k-mesh than the energies' moved an energy of adsorption by up to 0.010 eV (0.7%), a wider cell (where the site was the same) by 0.01 eV (0.8%), and more held layers by 0.04 eV (3.3%), where the percentages are of those energies' mean size. By rev-vdW-DF2's static energies this ending would take up more Si even at the film's Si-poor limit, so a lone fragment here binds to a face that would probably be partly covered. The solid TiSi2 of a cycle's reactions is the usual form, against which this one's static energy is -0.015 eV an atom in rev-vdW-DF2. The film is taken to be this form of the crystal, though it may grow in another, or be amorphous.", "method": "Plane-wave PAW DFT in our DFT code. rev-vdW-DF2 made the structures and vibrations, from starts that learned potentials proposed, and r²SCAN+rVV10, optB88-vdW and RPBE are single points on those structures. optB88-vdW is close kin to rev-vdW-DF2, so their agreement shows little, and RPBE has no dispersion, so it binds large fragments too weakly. A star marks what is adsorbed. Each fragment is alone in its cell on a clean face, where a film that grows is crowded and rough. Energies are electronic, with no zero-point energy unless they say so. The slab is Ti42Si84, with its lowest 70 atoms held, in a cell of 1.90 nm² by 30 Å, with a dipole correction. Its k-mesh is 2×2 shifted for structures and 2×2 shifted for energies, which are extrapolated from a Gaussian smearing of 0.2 eV. Each energy had a search for lower electronic states. rev-vdW-DF2's also tested for a magnet, and the other methods have spin only where it found one. Wavenumbers are with the slab held still, so by the reduced mass the stretch of a bond to one of its atoms is too low, by up to about half where that atom is much the lighter. Reactants and products are each at their lowest found, and apart, from runs that aren't among those timed here. For a metal complex that any cycle doses, a whole silane, H2, O2, O3 and N2O, that is only among the forms in which it lands from the gas. Atoms count as bonded within 1.22 times the sum of their covalent radii plus 0.1 Å, and hollows of different stacking aren't told apart.", "search": "The learned potential PET-MAD began 64 scans, and refined the lowest. Another learned potential climbed from 32 copies of the lowest tops. DFT tried 3 of the lowest paths, and a lower one may exist. Moves between sites and conformers are taken to be faster than the step. One calculator jumped between all these structures, which is the likely cause of any warning on its trajectory's energy.", "known_errors": ["Against 15 barriers of small molecules on Ru, Rh, Ir and NiAl, derived from measurements (three are those of functionals that match molecular beams, one of them RPBE), the mean absolute error was 0.41 eV (46% of the mean size) in rev-vdW-DF2, 0.50 (55%) in r²SCAN+rVV10, 0.35 (39%) in optB88-vdW and 0.16 (18%) in RPBE. On average rev-vdW-DF2 put the 7 from the gas 0.56 eV (77%) too low, the 5 splittings on the surface 0.29 eV (31%) too low and the 3 recombinations 0.28 eV (22%) too high. In rev-vdW-DF2, 29 differences between them of over 0.2 eV (0.87 on average) were 58% off, and 86% had the right sign. So rev-vdW-DF2 missed our pass mark (0.2 eV and 25%, with differences under 50% off and 85% right in sign). RPBE met it. Trends between faces are barely tested. No measured case had a halogen, a precursor or a large ligand, or was on Mo or a silicide.", "In all 26 whole reactions that were checked against tabulated enthalpies (of metal halides, carbonyls and RuO₄), all four methods put the way from the gaseous precursor to the film too far uphill, by a mean 1.6 to 1.9 eV a molecule (47% to 57% of the mean size). Their spread doesn't show this error, and how it's shared among the steps is unknown.", "A random 162 steps were searched again on PET-MAD alone, about three times as hard and from another seed. In rev-vdW-DF2 its top was over 0.1 eV lower (about 14% of a typical barrier) in 24, and that much higher in 11. Only 10 of the lower ones were converged saddles that lead to the products, and those were at most 0.5 eV lower.", "As a test of the program alone, VASP made r²SCAN+rVV10 single points on the same structures for 1099 steps of smaller fragments without spin. Its barriers differed from our DFT code's by a mean 0.004 eV (0.6% of their mean size), and by at most 0.03."], "outcome": "On the lowest proposed path DFT couldn't converge this step's saddle, so the barrier is only an estimate, which may be too high or too low. The top is no stationary point: DFT relaxed it with its reacting coordinates held where PET-MAD's path was highest, and with springs on any other bond within the adsorbate that was about to part. Its distances from the slab were held too, as a first relaxation slid away from that point or was otherwise unsound. ", "reaction_energy_eV": {"rev-vdW-DF2": -0.71, "r²SCAN+rVV10": -0.81, "optB88-vdW": -0.55, "RPBE": -0.11, "range": "0.70 eV, 128% of their mean size (0.26 eV without RPBE)", "signs": "agree"}, "in_rev-vdW-DF2": {"apart": {"Ti(N(CH3)2)3(Cp)*": "N to 1 Si", "H*": "H to 1 Si", "Ti(N(CH3)2)3*": "Ti to 3 Si and 1 Ti; N to 1 Si (×2)", "CpH*": "C to 1 Si (×2)"}, "at_the_top": {"bonds_to_the_slab_Å": {"N6–Si(s)": [1.96], "H39–Si(s)": [1.62], "H39–Ti(s)": [2.13]}, "own_bonds_Å": {"Ti1–N6": 2.14, "C2–N6": 1.48, "N6–C7": 1.48, "Ti1–N15": 1.88, "C11–N15": 1.46, "N15–C16": 1.46, "Ti1–N24": 1.89, "C20–N24": 1.45, "N24–C25": 1.46, "Ti1–C31": 2.47, "C29–C31": 1.42, "Ti1–C33": 2.6, "C31–C33": 1.45, "C33–C35": 1.42, "C29–C37": 1.4, "C35–C37": 1.41}, "bader_charge_e": -0.78, "bader_charges_e": {"Ti1": 1.85, "C2": 0.27, "N6": -1.33, "C7": 0.27, "C11": 0.32, "N15": -1.1, "C16": 0.32, "C20": 0.35, "N24": -1.09, "C25": 0.32, "C29": -0.04, "C31": -0.27, "C33": -0.26, "C35": -0.06, "C37": -0.04}, "work_function_eV": {"clean": 4.95, "with_it": 3.56}, "d_band_centre_of_the_bonded_atoms_when_clean_eV": 1.02, "largest_move_of_a_slab_atom_Å": 0.23, "wavenumbers_cm-1": "84i 23 38 48 57 61 74 87 88 105 113 123 137 146 154 164 178 184 191 218 224 230 237 246 257 280 295 308 328 341 355 375 408 449 480 518 571 582 589 719 725 757 799 807 821 874 878 908 929 943 964 998 1002 1029 1034 1037 1041 1053 1054 1060 1086 1092 1103 1106 1110 1123 1132 1191 1217 1229 1235 1304 1323 1374 1378 1386 1401 1402 1405 1407 1410 1413 1416 1421 1426 1427 1429 1435 1437 1443 1446 1449 1455 1521 2808 2873 2877 2878 2883 2886 2899 2915 2920 2922 2931 2943 2963 3003 3013 3015 3028 3034 3043 3056 3112 3130 3153"}}, "notes": ["Ti(N(CH3)2)3(Cp)* is taken as it lands from the gas, with no full bond from its Ti to the slab. A form with one may be much lower, and may be the one in which it lands on another face.", "Whatever has over nine atoms other than H is in a wider cell than the rest. Each energy is taken against its own cell's clean slab."], "run_times": ["a search for a fragment's poses with the learned potential PET-MAD (164 atoms): 1,575 s on 16 vCPUs (AMD EPYC).", "a search for a step's saddles with the learned potential PET-MAD (165 atoms): 8,136 s on 16 vCPUs (Intel Xeon).", "rev-vdW-DF2 search for a saddle and its ends in our DFT code, with the learned potential PET-MAD choosing the steps (165 atoms): 19,622 s on 16 vCPUs (Intel Xeon).", "rev-vdW-DF2 relaxation of a slab in our DFT code (126 atoms): 64 s on 16 vCPUs (AMD EPYC).", "rev-vdW-DF2 single point on a slab in our DFT code, with a search for lower electronic states, 3 runs (126 to 165 atoms): 69 to 683 s each on 16 vCPUs (AMD EPYC, Intel Xeon).", "r²SCAN+rVV10 single point on a slab in our DFT code, with a search for lower electronic states, 2 runs (126 to 165 atoms): 154 to 411 s each on 16 vCPUs (AMD EPYC, Intel Xeon).", "optB88-vdW single point on a slab in our DFT code, with a search for lower electronic states, 2 runs (126 to 165 atoms): 61 to 134 s each on 16 vCPUs (AMD EPYC, Intel Xeon).", "RPBE single point on a slab in our DFT code, with a search for lower electronic states, 2 runs (126 to 165 atoms): 65 to 72 s each on 16 vCPUs (Intel Xeon).", "searches for saddles and their ends with a learned potential, and not DFT (165 atoms): 48 s on one shared H100.", "rev-vdW-DF2 relaxation of a held top in our DFT code, with the learned potential PET-MAD choosing the steps (165 atoms): 289 s on 16 vCPUs (Intel Xeon).", "rev-vdW-DF2 force constants of an adsorbate by finite differences in our DFT code, 7 runs (165 atoms): 1,066 to 3,971 s each on 16 vCPUs (AMD EPYC, Intel Xeon)."]}